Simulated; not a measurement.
{"formula": "ScNi2Pd", "space_group": "P4/mmm", "property": "magnetocrystalline anisotropy and orbital moments", "method": {"name": "r²SCAN with spin–orbit coupling, in the projected form, by second variation, summed by tetrahedra, without the spins' canting", "program": "dft", "known_error": "On 20 ferromagnetic metals in our tests, given their measured structures and orders, it had the measured easy direction for 16 and the anisotropy constant within a factor of two for 10, but another order can reverse its sign. r²SCAN has no unique form for spins that can tilt. On 60 random magnets with small cells, in the DFT code but with smearing, older PAW data and coarser k-meshes, the spin–orbit part in its multicollinear form, which we trust less, differed from the projected form's by a median of 21%, and had the other sign for 6."}, "notes": ["The anisotropy is for 0 K, and includes the dipolar energy. We haven't tested the orbital moments against measurements."], "caution": "The crystal's structure or ground state is in some doubt; see the notes after the results.", "structure": {"cell": {"a": 3.788, "c": 3.774}, "sites": [["Sc", "1a", 0, 0, 0], ["Ni", "2e", 0, 0.5, 0.5], ["Pd", "1c", 0.5, 0.5, 0]], "relaxed_in": "r²SCAN", "starting_structure": "a calculated one from the Alexandria database"}, "values": {"anisotropy_constant_MJ_per_m3": -0.1, "anisotropy_energy_meV_per_magnetic_atom": -0.018, "easy_plane_at_right_angles_to": "c", "direction_is_clear_of_the_k_point_error": true, "spin_magnetisation_T": 0.13, "orbital_moments_μB": {"spins along c": {"Ni": 0.029, "Pd": 0.006}, "spins along a": {"Ni": 0.028, "Pd": 0.007}}}, "ground_state": {"method": "r²SCAN", "program": "dft", "energy_above_hull_meV_per_atom": 54, "magnetic_order": "ferromagnetic"}, "notes_on_the_results": {"notes": ["Spin–orbit coupling is added to the collinear state by second variation. In r²SCAN the spin moments within atomic spheres are Sc −0.09, Ni 0.38, Pd 0.07 μB.", "The spins lie in the plane at right angles to c. Along c they cost 0.0176 meV per magnetic atom more, so K = −0.104 MJ/m³, to within about 0.012 from the k-points and how they are summed.", "In meV per magnetic atom, the energy along a less that along c is made of −0.0169 from spin–orbit coupling in second variation with smearing, +0.0002 from removing the smearing and −0.0008 from the dipolar fields between the atoms (without a sample's shape). Half the change in each element's spin–orbit energy is Sc +0.0005, Ni −0.0199, Pd +0.0042. That splits what two elements cause together equally between them, and would add up to the first part if second order were exact.", "Orbital moments are means over a site's atoms, projected on orthogonalised (Löwdin) atomic orbitals, in second variation, and positive where parallel to the atom's spin.", "The anisotropy field 2|K|/M would be 2.07 T, but no field, magnetic hardness or energy product is given as a value where μ₀M is under 0.2 T.", "The dipolar part is summed over the spin density of the run without spin–orbit coupling. It leaves out each atom's field on itself, taking an atom to be all the points that lie nearest to it.", "In its projected form, r²SCAN sees the spin density only along the direction that is being tested, so a tilt of the spins away from that direction has no exchange field. Symmetry lets the spins cant when they lie along some of these directions. The projected form leaves out the energy of that canting, which can exceed the whole anisotropy, and reverse its sign.", "The finest k-mesh has 5,488 points. The directions' energies are summed on it by tetrahedra, which have no smearing but converge more slowly with the k-mesh. The density, the spin and orbital moments and the elements' shares have a Gaussian smearing of 0.1 eV. The PAW data and the cutoff, of 528 eV, are the defaults of the DFT code.", "The remaining notes are on the crystal's structure and ground state.", "DFT often gives a metal weak moments that the real one lacks, so this one's may not be real."]}, "run_times": {"this_property": ["r²SCAN single point (4 atoms, 686 k-points, spin-polarised): 20 s on 4 vCPUs (Intel Xeon).", "NumPy and SciPy, dipolar sum over the spin density: 2 s on 4 vCPUs (Intel Xeon).", "r²SCAN single point with force-theorem magnetic anisotropy, continued from the converged state (4 atoms, 686 k-points, 5,488-point k-mesh for the non-self-consistent bands, spin-polarised): 2.4 min on 4 vCPUs (Intel Xeon).", "Together these used 11 vCPU-minutes."]}}